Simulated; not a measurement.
{"formula": "AlTi2VO6", "space_group": "P1", "property": "orbital make-up of the electronic states", "method": {"name": "r²SCAN+U (U = 1.4 eV on Ti and 1 eV on V), with Löwdin's projections of the states", "program": "our DFT code", "known_error": "In our tests on eleven compounds of Cr to Ni, VASP's U, which acts on other orbitals than our DFT code's, gave the d states 1 to 9 points more of the valence edge, in one made the lowest empty state another band's, and moved the d states' centre up by up to 0.4 eV and the anion's p down by up to 0.6 in the five where those were compared, while another choice of orbitals often changes a share by 10 to 60% of itself."}, "notes": ["Our DFT code projects the states on free atoms' orbitals, made orthogonal by Löwdin's method, and our own script averages over energy, so counts and shares are approximate.", "A shell's centre is the mean energy of the middle 80% of its filled states, over all its element's atoms, and its marks are the means around their 10% and 90% points. Its count includes its share of the bonds, so a formally empty shell has one too.", "What a shell has below the lowest energy that is counted, as in the 2s bands of N, O and F, is left out, so its count can be short.", "Energies are from the valence-band top, and states are counted down to −12 eV. A shell may have gaps between its marks, so its centre is a mean and needn't be a level. Weight in a distant band can pull a mark far out, and the centre too.", "The U lowers the filled states of the shell that it acts on and raises the empty ones, so these figures depend on its size.", "The shares of the highest filled and the lowest empty state are means over any states that are degenerate with them. Those within 0.3 eV can differ, since a flatter band nearby can outweigh that state.", "The rest of the states lies in shells that aren't named, such as most elements' outer s, or in no orbital, as between the atoms. Most metals' empty p shells aren't projected on, so their neighbours' counts and shares take in part of that weight.", "The remaining notes are on the crystal's structure and ground state.", "In our tests on oxides, the gap in r²SCAN with a U missed measured ones by 0.5 eV on average, and was about as often too wide as too narrow.", "r²SCAN+U can choose the wrong magnetic order, or give one to a crystal that really has none.", "With a U, an order of the d orbitals can distort a crystal far more than it really does."], "caution": "The crystal's structure or ground state is in some doubt; see the notes after the results.", "structure": {"cell": {"a": 5.04, "b": 5.042, "c": 5.385, "alpha": 62.12, "beta": 89.85, "gamma": 60.13}, "sites": [["Al", "1a", 0, 0, 0], ["Ti", "1a", 0.3008, 0.4037, 0.8977], ["Ti", "1a", 0.7986, 0.4038, 0.3943], ["V", "1a", 0.4975, 0.0058, 0.4958], ["O", "1a", 0.0743, 0.1934, 0.197], ["O", "1a", 0.1865, 0.2, 0.7135], ["O", "1a", 0.3878, 0.5391, 0.1982], ["O", "1a", 0.6106, 0.4792, 0.7167], ["O", "1a", 0.736, 0.8741, 0.199], ["O", "1a", 0.9079, 0.903, 0.712]], "relaxed_in": "r²SCAN+U (U = 1.4 eV on Ti and 1 eV on V)", "starting_structure": "a calculated one from the Alexandria database"}, "values": {"filled_shells": {"Al 3p": {"electrons_per_atom": 0.6, "centre_eV": -6.84, "lower_mark_eV": -7.6, "upper_mark_eV": -5.0}, "Ti 3d": {"electrons_per_atom": 2.0, "centre_eV": -4.54, "lower_mark_eV": -7.4, "upper_mark_eV": -0.2}, "V 3d": {"electrons_per_atom": 3.4, "centre_eV": -1.66, "lower_mark_eV": -6.2, "upper_mark_eV": -0.4}, "O 2p": {"electrons_per_atom": 5.0, "centre_eV": -5.36, "lower_mark_eV": -7.5, "upper_mark_eV": -3.7}}, "shares_within_0.3_eV_of_the_valence_band_top_percent": {"Ti 3d": 70, "V 3d": 14, "O 2p": 13, "the rest": 2}, "shares_within_0.3_eV_of_the_conduction_band_bottom_percent": {"Ti 3d": 84, "O 2p": 8, "V 3d": 5, "Al 3p": 1, "the rest": 2}, "shares_of_the_highest_filled_state_percent": {"Ti 3d": 63, "V 3d": 19, "O 2p": 15, "the rest": 3}, "shares_of_the_lowest_empty_state_percent": {"Ti 3d": 84, "V 3d": 6, "O 2p": 6, "Al 3p": 1, "the rest": 3}}, "ground_state": {"method": "r²SCAN+U", "program": "our DFT code", "energy_above_hull_meV_per_atom": 37, "magnetic_order": "antiferromagnetic"}, "notes_on_the_results": {"notes": ["The remaining notes are on the crystal's structure and ground state.", "The crystal's structure is within 0.1 Å of space group R3.", "The crystal's relaxation began in space group R3 with 10 atoms in the primitive cell, and didn't keep that symmetry.", "The electrons with a U may settle in several states, and this is the lowest that a search found in this cell."]}, "run_times": {"this_property": ["Our DFT code, r²SCAN+U single point with density of states (20 atoms, 144 k-points, 968-point k-mesh for the density of states, spin-polarised): 2.4 min on 16 vCPUs (AMD EPYC)."]}}